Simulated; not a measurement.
{"formula": "ZnWO4", "space_group": "P2_1/c", "property": "effective masses", "method": {"name": "r²SCAN without spin–orbit coupling or phonons, as the bare bands' conductivity masses, averaged over each edge's carriers at 300 K", "program": "The DFT code and BoltzTraP2 26.3.1"}, "notes": ["A carrier's mass is the harmonic mean over directions.", "The distance to the next band is the least at one k-point, among the states within 0.1 eV of the edge.", "Coordinates of k are in the reciprocal axes of the conventional cell."], "caution": "Some of these results are doubtful; see the notes after them.", "structure": {"cell": {"a": 5.543, "b": 4.673, "c": 5.565, "beta": 112.39}, "sites": [["Zn", "2a", 0, 0, 0], ["W", "2d", 0.5, 0, 0.5], ["O", "4e", 0.1815, 0.1894, 0.3835], ["O", "4e", 0.3667, 0.7208, 0.6833]], "relaxed_in": "r²SCAN", "starting_structure": "a calculated one from the Alexandria database"}, "values": {"electron_mass_mₑ": 0.55, "electron_masses_by_direction_mₑ": {"along c": 0.31, "along b": 0.49, "normal to the bc plane": 6.2}, "electron_density_of_states_mass_mₑ": 0.89, "effective_density_of_conduction_states_at_300_K_per_cm3": 2.1e+19, "conduction_bottom_at": "zone-boundary point k = (0.5, 0, 0)", "distance_to_the_next_conduction_band_eV": 1.08, "hole_mass_mₑ": 0.83, "hole_masses_by_direction_mₑ": {"at 13° from the normal to the ab plane": 0.6, "at 13° from a": 0.97, "along b": 1.1}, "hole_density_of_states_mass_mₑ": 0.81, "effective_density_of_valence_states_at_300_K_per_cm3": 1.8e+19, "valence_top_at": "zone-boundary point k = (0.5, 0, 0)", "distance_to_the_next_valence_band_eV": 0.52}, "ground_state": {"method": "r²SCAN", "program": "dft", "energy_above_hull_meV_per_atom": 105, "magnetic_order": "none"}, "notes_on_the_results": {"notes": ["The gap of these bands, 1.09 eV, is well under HSE06's with spin–orbit coupling, 2.03, so their edges may be other states than the real ones, or have other shapes.", "The remaining notes are on the crystal's structure and ground state.", "The crystal lies 105 meV per atom above another structure of this formula, a measured one (COD 1520641) in space group P2/c.", "At its size, the gap in r²SCAN is typically 20 to 40% too narrow, by our tests, and can be under half the real one."], "on_the_method": {"known_error": "These bands' gap is far from HSE06's, which our tests don't cover, and a light band's mass can then be off by a factor of two or more."}}, "run_times": {"this_property": ["r²SCAN single point with band energies, 5 runs (12 atoms, 64 k-points): from 7 s (bands at 129 k-points) to 12 s (bands at 320 k-points) on 16 vCPUs (AMD EPYC), summing to 48 s.", "BoltzTraP2, band interpolation and Boltzmann transport (12 atoms, 3 bands, 647 irreducible k-points): 9 s on 4 vCPUs (AMD EPYC).", "Together these used 13 vCPU-minutes."]}}